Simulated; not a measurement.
{"formula": "La2In3Ga", "space_group": "Fmmm", "property": "orbital make-up of the electronic states", "method": {"name": "r²SCAN, with Löwdin's projections of the states", "program": "our DFT code", "known_error": "In our tests on 61 crystals, our DFT code and VASP agreed within 0.05 eV on a centre and 1 point on a share nine times in ten, but another choice of orbitals often changes a share by 10 to 60% of itself, and typically moves a centre by 0.1 eV, or by 0.3 for an early metal's d and 0.7 for a metal's p."}, "notes": ["Our DFT code projects the states on free atoms' orbitals, made orthogonal by Löwdin's method, and our own script averages over energy, so counts and shares are approximate.", "A shell's centre is the mean energy of the middle 80% of its filled states, over all its element's atoms, and its marks are the means around their 10% and 90% points. Its count includes its share of the bonds, so a formally empty shell has one too.", "Energies are from the Fermi level, and states are counted down to −12 eV, or −17 for La 5d, In 5s, In 5p, Ga 4s and Ga 4p. A shell may have gaps between its marks, so its centre is a mean and needn't be a level. Weight in a distant band can pull a mark far out, and the centre too.", "Densities of states are of both spins, and are converged to about 5%, except beside narrow peaks and in dips. Those at the Fermi level are averaged over about 0.1 eV, so beside a steep edge they take in its tail.", "The rest of the states lies in shells that aren't named, such as most elements' outer s, or in no orbital, as between the atoms. Most metals' empty p shells aren't projected on, so their neighbours' counts and shares take in part of that weight.", "The d shell of La is wide enough to take in part of the neighbours' states, so its weight in the filled states and at the Fermi level can be too high.", "The f shell of La is empty in the free atom, so its count is mixed in from other states, and its weight in the filled states and at the Fermi level depends much on the projection.", "These states are calculated without spin–orbit coupling, which would split In 5p."], "caution": "The crystal's structure or ground state is in some doubt; see the notes after the results.", "values": {"filled_shells": {"La 5d": {"electrons_per_atom": 2.0, "centre_eV": -1.56, "lower_mark_eV": -6.0, "upper_mark_eV": -0.2}, "La 4f": {"electrons_per_atom": 0.1, "centre_eV": -1.26, "lower_mark_eV": -4.1, "upper_mark_eV": -0.2}, "In 5s": {"electrons_per_atom": 1.0, "centre_eV": -6.1, "lower_mark_eV": -8.0, "upper_mark_eV": -3.1}, "In 5p": {"electrons_per_atom": 2.2, "centre_eV": -2.19, "lower_mark_eV": -6.2, "upper_mark_eV": -0.5}, "Ga 4s": {"electrons_per_atom": 1.0, "centre_eV": -6.68, "lower_mark_eV": -8.2, "upper_mark_eV": -3.4}, "Ga 4p": {"electrons_per_atom": 2.3, "centre_eV": -2.24, "lower_mark_eV": -6.1, "upper_mark_eV": -0.6}}, "states_at_the_fermi_level_per_eV_per_atom": 0.46, "mean_states_per_eV_per_atom_in_ranges_from_the_fermi_level": {"−1.5 to 0 eV": 0.73, "−0.3 to 0 eV": 0.52, "0 to 0.3 eV": 0.48, "0 to 1.5 eV": 0.59}, "shares_at_the_fermi_level_percent": {"La 5d": 63, "In 5p": 21, "Ga 4p": 7, "La 4f": 4, "In 5s": 1, "the rest": 2}, "states_at_the_fermi_level_per_eV_per_atom_of_its_element": {"La 5d": 0.88, "La 4f": 0.061, "In 5s": 0.013, "In 5p": 0.2, "Ga 4s": 0.012, "Ga 4p": 0.2}}, "structure": {"cell": {"a": 9.079, "b": 9.294, "c": 16.098}, "sites": [["La", "8f", 0.25, 0.25, 0.25], ["La", "8g", 0.2496, 0, 0], ["In", "8i", 0, 0, 0.1711], ["In", "16m", 0, 0.2432, 0.4143], ["Ga", "8i", 0, 0, 0.3332]], "relaxed_in": "r²SCAN", "starting_structure": "a calculated one from the Alexandria database"}, "ground_state": {"method": "r²SCAN", "program": "our DFT code", "energy_above_hull_meV_per_atom": 39, "magnetic_order": "none"}, "notes_on_the_results": {"notes": ["Within 1.5 eV of the Fermi level the density of states, per eV and atom and averaged over about 0.1 eV, is highest (1.51) at +1.40 eV. Within 1.5 eV of the Fermi level it is lowest (0.18) at +0.90 eV.", "The remaining notes are on the crystal's structure and ground state.", "The crystal's relaxation moved far from the starting structure."]}, "run_times": {"this_property": ["Our DFT code, r²SCAN single point with density of states (12 atoms, 6×6×6 k-mesh, 11×11×11 k-mesh for the density of states): 1.7 min on 16 vCPUs (Intel Xeon)."]}}